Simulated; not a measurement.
{"formula": "Y2TiIr3Ge4", "space_group": "P-4m2", "property": "relaxed structure and formation energy", "method": {"name": "r²SCAN", "program": "dft", "known_error": "On alloys and other crystals with few anions or none in our tests, it missed measured formation enthalpies by 0.05 eV per atom and volumes by 1.5% on average. Its competing phases and elements may have used any of our builds. Put on one zero, their energies agreed within 0.13 meV per atom in nine of ten, but about one magnetic run in fifty ended in another state."}, "notes": ["A learned potential took the relaxation's first steps, and DFT finished it. No distortion of lower symmetry was looked for, except any that an order of spins or orbitals brings, so the crystal may be unstable against one.", "The values with spin–orbit coupling rest on a further run, with no atom moved. All the others leave it out.", "The hull is built from a list of measured and predicted phases of these elements, in the same method. Most of those were relaxed by a learned potential and then loosely by DFT, which in a few left the potential's cell as it was.", "In our tests the cohesive energies of 22 transition metals missed by 0.4 eV per atom on average, and a compound carries its elements' errors in proportion.", "The states at the Fermi level are averaged over about 0.1 eV.", "A label such as Ir1 counts that element's sites, in the structure's order.", "The formation energy is relative to hcp Y (ferromagnetic in r²SCAN, unlike the real metal; the moments lower that metal by about 40 meV per Y atom), ω-Ti (lower in r²SCAN than its usual form), fcc Ir and diamond Ge.", "Our list of phases has no other structure of this formula, so none was compared."], "structure": {"cell": {"a": 4.085, "c": 10.842}, "sites": [["Y", "2g", 0, 0.5, 0.2517], ["Ti", "1a", 0, 0, 0], ["Ir", "1b", 0.5, 0.5, 0], ["Ir", "2g", 0, 0.5, 0.6278], ["Ge", "1c", 0.5, 0.5, 0.5], ["Ge", "1d", 0, 0, 0.5], ["Ge", "2g", 0, 0.5, 0.8538]], "relaxed_in": "r²SCAN", "before_relaxation": {"source": "a calculated one from the Alexandria database", "space_group": "P-4m2", "cell": {"a": 4.109, "c": 10.939}, "sites": [["Y", "2g", 0, 0.5, 0.2497], ["Ti", "1a", 0, 0, 0], ["Ir", "1b", 0.5, 0.5, 0], ["Ir", "2g", 0, 0.5, 0.6292], ["Ge", "1c", 0.5, 0.5, 0.5], ["Ge", "1d", 0, 0, 0.5], ["Ge", "2g", 0, 0.5, 0.8548]]}}, "values": {"formation_energy_eV_per_atom": -0.806, "energy_above_hull_meV_per_atom": 88, "cohesive_energy_eV_per_atom": 5.79, "band_gap_eV": 0.0, "states_at_fermi_level_per_eV_per_atom": 0.58, "unenhanced_sommerfeld_coefficient_mJ_per_K2_per_mol_of_atoms": 1.37, "density_g_per_cm3": 10.03, "volume_Å3_per_atom": 18.09, "magnetic_order": "none", "formation_energy_with_spin_orbit_eV_per_atom": -0.8, "band_gap_with_spin_orbit_eV": 0.0, "states_at_fermi_level_with_spin_orbit_per_eV_per_atom": 0.55, "dimensions_of_bonding": 3, "is_polar": false, "nearest_neighbours_Å": {"Ir–Ge": 2.45, "Ti–Ge": 2.59, "Y–Ge": 3.11}, "neighbours": {"Y": "8 Ge (4 at 3.11 and 4 at 3.38 Å), 6 Ir (4 at 3.17 and 2 at 3.41 Å) and 2 Ti at 3.41 Å", "Ti": "4 Ge at 2.59 Å, 4 Ir at 2.89 Å and 4 Y at 3.41 Å", "Ir1": "4 Ge at 2.59 Å, 4 Ti at 2.89 Å and 4 Y at 3.41 Å", "Ir2": "5 Ge (1 at 2.45 and 4 at 2.47 Å) and 4 Y at 3.17 Å", "Ge1 and Ge2": "4 Ir at 2.47 Å, 4 Ge at 2.89 Å and 4 Y at 3.38 Å [distorted cuboctahedron]", "Ge3": "3 Ir (1 at 2.45 and 2 at 2.59 Å), 2 Ti at 2.59 Å and 4 Y at 3.11 Å"}, "lowest_mixture_of_other_formulas": [{"formula": "Y4Ir7Ge6", "space_group": "Im-3m", "share_of_atoms": 0.567, "formation_energy_eV_per_atom": -0.942, "structure_is_by_analogy": true}, {"formula": "YIrGe2", "space_group": "Immm", "share_of_atoms": 0.213, "formation_energy_eV_per_atom": -0.875, "structure_is_from": "the Materials Project"}, {"formula": "Ti5Ge4", "space_group": "Pnma", "share_of_atoms": 0.18, "formation_energy_eV_per_atom": -0.737, "structure_is_from": "the Materials Project"}, {"formula": "YIrGe", "space_group": "Pnma", "share_of_atoms": 0.04, "formation_energy_eV_per_atom": -1.017, "structure_is_from": "the Materials Project"}], "energy_above_that_mixture_meV_per_atom": 88}, "notes_on_the_results": {"notes": ["No lower state came from starting with parallel or opposed spins."]}, "run_times": {"relaxation_and_ground_state": ["The learned potential PET-MAD, first guess at the structure, which DFT may not use (10 atoms): 9 s on 4 vCPUs (AMD EPYC).", "r²SCAN single point, 8 runs (10 atoms): from 12 s (196 k-points, light settings) to 31 s (486 k-points) on 4 vCPUs (Intel Xeon), summing to 2.9 min.", "r²SCAN single point, 3 runs (20 atoms, spin-polarised, light settings): from 15 s (100 k-points) to 41 s (128 k-points) on 16 vCPUs (Intel Xeon), summing to 80 s.", "r²SCAN relaxation (10 atoms, 200 k-points, 6 steps): 25 s on 4 vCPUs (Intel Xeon).", "r²SCAN single point with band energies (10 atoms, 256 k-points, bands at 126 k-points): 33 s on 16 vCPUs (Intel Xeon).", "r²SCAN single point with density of states (10 atoms, 147 k-points, 1,176-point k-mesh for the density of states): 34 s on 4 vCPUs (Intel Xeon).", "r²SCAN+SOC single point with density of states (10 atoms, 147 k-points, 1,176-point k-mesh for the density of states): 59 s on 16 vCPUs (Intel Xeon).", "Together these used 62 vCPU-minutes."]}}